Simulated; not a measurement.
{"formula": "LiBiW2O8", "space_group": "P2/c", "property": "relaxed structure and formation energy", "method": {"name": "r²SCAN", "program": "dft", "known_error": "On oxides and halides in our tests, it missed measured formation enthalpies by 0.07 eV per atom and volumes by 1% on average. Its competing phases and elements may have used any of our builds. Put on one zero, their energies agreed within 0.13 meV per atom in nine of ten, but about one magnetic run in fifty ended in another state."}, "notes": ["The values with spin–orbit coupling rest on a further run, with no atom moved. All the others leave it out. In our tests on four compounds of Pb, formation energies lay 0.12 eV per atom below measured enthalpies on average without the coupling, and 0.03 below with it.", "The hull is built from a list of measured and predicted phases of these elements, in the same method. Most of those were relaxed by a learned potential and then loosely by DFT, which in a few left the potential's cell as it was.", "In our tests the cohesive energies of 22 transition metals missed by 0.4 eV per atom on average, and a compound carries its elements' errors in proportion.", "Without spin–orbit coupling, which lowers free atoms of Tl, Pb, Bi and Po, the cohesive energy is too high.", "A label such as O1 counts that element's sites, in the structure's order.", "The formation energy is relative to bcc Li, rhombohedral Bi, bcc W and O₂ molecules.", "Our list of phases has no other structure of this formula, so none was compared.", "The relaxed crystal is itself among the listed phases, one from the Materials Project.", "With spin–orbit coupling a gap in r²SCAN is usually too narrow, so it needn't be nearer the real one than the gap without."], "values": {"formation_energy_eV_per_atom": -2.173, "energy_above_hull_meV_per_atom": 0, "cohesive_energy_eV_per_atom": 5.72, "band_gap_eV": 2.6, "gap_is_direct": false, "least_direct_gap_eV": 2.68, "density_g_per_cm3": 7.74, "volume_Å3_per_atom": 12.73, "magnetic_order": "none", "formation_energy_with_spin_orbit_eV_per_atom": -2.117, "band_gap_with_spin_orbit_eV": 2.22, "least_direct_gap_with_spin_orbit_eV": 2.36, "dimensions_of_bonding": 3, "is_polar": false, "nearest_neighbours_Å": {"W–O": 1.78, "Li–O": 1.99, "Bi–O": 2.31}, "neighbours": {"Li": "4 O (2 at 1.99 and 2 at 2.11 Å) [LiO₄, with angles of 97, 100, 127 and 140°]", "Bi": "6 O (2 at 2.31, 2 at 2.32 and 2 at 2.43 Å) [BiO₆ octahedron, angles 72 to 107°]", "W": "6 O at 1.78 to 2.27 Å [WO₆ octahedron, uneven bonds, angles 72 to 104°]", "O1": "2 W at 1.99 and 2.07 Å (108° apart) and 1 Bi at 2.31 Å", "O2": "1 W at 1.78 Å, 1 Li at 2.11 Å and 1 Bi at 2.43 Å", "O3": "1 W at 1.79 Å and 1 Bi at 2.32 Å (W–O–Bi 130°)", "O4": "2 W at 1.83 and 2.27 Å and 1 Li at 1.99 Å"}, "shortest_distances_of_other_pairs_Å": {"W–W": 3.28, "Li–W": 3.36, "Li–Bi": 3.66, "Bi–W": 3.73}, "lowest_mixture_of_other_formulas": [{"formula": "Bi2W2O9", "space_group": "Pbcn", "share_of_atoms": 0.542, "formation_energy_eV_per_atom": -1.993, "structure_is_from": "the Materials Project"}, {"formula": "Li2W2O7", "space_group": "P-1", "share_of_atoms": 0.458, "formation_energy_eV_per_atom": -2.385, "structure_is_from": "the Materials Project"}], "energy_above_that_mixture_meV_per_atom": 0}, "structure": {"cell": {"a": 4.976, "b": 6.103, "c": 11.054, "beta": 114.48}, "sites": [["Li", "2e", 0, 0.2657, 0.25], ["Bi", "2f", 0.5, 0.8264, 0.25], ["W", "4g", 0.2681, 0.3274, 0.0189], ["O", "4g", 0.1518, 0.3975, 0.5955], ["O", "4g", 0.2225, 0.1487, 0.1364], ["O", "4g", 0.2754, 0.1403, 0.8956], ["O", "4g", 0.3455, 0.4115, 0.3909]], "relaxed_in": "r²SCAN", "before_relaxation": {"source": "a calculated one from the Materials Project", "space_group": "P2/c", "cell": {"a": 5.153, "b": 5.997, "c": 11.207, "beta": 114}, "sites": [["Li", "2e", 0, 0.2232, 0.25], ["Bi", "2f", 0.5, 0.8363, 0.25], ["W", "4g", 0.2641, 0.3328, 0.0109], ["O", "4g", 0.1496, 0.3918, 0.5943], ["O", "4g", 0.2326, 0.1467, 0.1354], ["O", "4g", 0.2683, 0.1274, 0.89], ["O", "4g", 0.3441, 0.408, 0.3948]]}}, "notes_on_the_results": {"notes": ["DFT reaches this structure both by itself and after a learned potential has taken the relaxation's first steps. No distortion of lower symmetry was looked for, except any that an order of spins or orbitals brings, so the crystal may be unstable against one.", "Through its 4 O, Li shares corners with 2 Bi and 6 W. Through its 6 O, Bi shares corners with 2 Li and 8 W. Through its 6 O, W shares edges with 2 W, and corners with 3 Li and 4 Bi.", "No moments survive from a start with parallel spins.", "The band gap is indirect, from the zone-boundary point k = (0, 0.5, 0) to a point near k = (0.16, 0.5, −0.51). The least direct gap lies at the zone-boundary point k = (0, 0.5, 0). Here k is in the reciprocal axes of the conventional cell.", "Without spin–orbit coupling, a wide gap in r²SCAN of an oxide of Bi is typically within about 10% of the measured edge of absorption."]}, "run_times": {"relaxation_and_ground_state": ["The learned potential PET-MAD, first guess at the structure, which DFT may not use (24 atoms): 15 s on 4 vCPUs (AMD EPYC).", "r²SCAN single point, 3 runs (24 atoms): from 15 s (24 k-points) to 51 s (120 k-points) on 4 vCPUs (Intel Xeon), summing to 96 s.", "r²SCAN single point (24 atoms, 36 k-points, spin-polarised): 3 s on one H100 GPU.", "r²SCAN relaxation, 2 runs (24 atoms): 19 s (24 k-points, 8 steps) and 21 s (36 k-points, 7 steps) on 4 vCPUs.", "r²SCAN single point with band energies (24 atoms, 36 k-points, bands at 95 k-points): 3 s on one H100 GPU.", "r²SCAN single point with band energies, 2 runs (24 atoms, 36 k-points): 10 s (bands at 35 k-points) and 27 s (bands at 29 k-points) on 4 vCPUs.", "r²SCAN+SOC single point with band energies, 2 runs (24 atoms, 24 k-points): 14 s (with a search for the band edges over many further k-points) and 23 s (bands at 15 k-points) on 16 vCPUs.", "Together these used 22 vCPU-minutes and 6 s of an H100."]}}